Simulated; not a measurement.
{"formula": "Na2InPuBr8", "space_group": "P2/m", "property": "effective masses", "method": {"name": "r²SCAN+rVV10 without spin–orbit coupling or phonons, as the bare bands' conductivity masses, averaged over each edge's carriers at 300 K", "program": "The DFT code and BoltzTraP2 26.3.1"}, "notes": ["A carrier's mass is the harmonic mean over directions.", "The distance to the next band is the least at one k-point, among the states within 0.1 eV of the edge.", "The moments are held in their order, which a real crystal may have lost at 300 K. Another order, even of nearly the same energy, can halve or double a heavy mass.", "Values are capped at 50 mₑ. A heavier mass is only rough, and the interpolation's noise can make it far too light.", "In reality an actinide's 5f bands are much changed by spin–orbit coupling and by correlation, which are left out, so the figures for any edge that is made of them are only a rough guide.", "The remaining notes are on the crystal's structure and ground state.", "A partly filled 5f shell has several states in r²SCAN, and a calculation can end in one that is up to 0.1 eV per atom above the lowest, with another gap and another ranking of the magnetic orders.", "r²SCAN puts the filled 5f levels of plutonium too high and the empty ones too low, so the real gap may be much wider than r²SCAN's, as it was by 1.5 to 2 eV in our tests of three dioxides.", "With spin–orbit coupling a gap in r²SCAN+rVV10 is usually too narrow, so it needn't be nearer the real one than the gap without.", "r²SCAN+rVV10 can choose the wrong magnetic order, or give one to a crystal that really has none."], "caution": "Some of these results are doubtful; see the notes after them.", "structure": {"cell": {"a": 6.493, "b": 8.485, "c": 6.792, "beta": 92.92}, "sites": [["Na", "2i", 0, 0.2434, 0], ["In", "1g", 0.5, 0, 0.5], ["Pu", "1h", 0.5, 0.5, 0.5], ["Br", "2m", 0.2642, 0, 0.1753], ["Br", "2n", 0.2434, 0.5, 0.1553], ["Br", "4o", 0.2646, 0.2354, 0.6496]], "relaxed_in": "r²SCAN+rVV10", "starting_structure": "a calculated one from the Alexandria database"}, "values": {"electron_mass_mₑ": "over 50", "electron_masses_by_direction_mₑ": {"along b": 23, "at 2° from c": "over 50", "at 2° from the normal to the bc plane": "over 50"}, "electron_density_of_states_mass_mₑ": 13, "effective_density_of_conduction_states_at_300_K_per_cm3": 1.2e+21, "distance_to_the_next_conduction_band_of_its_spin_eV": 0.19, "hole_mass_mₑ": "over 50", "hole_masses_by_direction_mₑ": {"along c": "over 50", "along b": "over 50", "normal to the bc plane": "over 50"}, "hole_density_of_states_mass_mₑ": 20, "effective_density_of_valence_states_at_300_K_per_cm3": 2.2e+21, "distance_to_the_next_valence_band_of_its_spin_eV": 0.09}, "ground_state": {"method": "r²SCAN+rVV10", "program": "dft", "energy_above_hull_meV_per_atom": 48, "magnetic_order": "antiferromagnetic", "kind_of_order_is_decided_in_this_method": false}, "notes_on_the_results": {"notes": ["Electrons: 23.1 mₑ along b, 130 at 2° from c and 1500 at 2° from the normal to the bc plane, with a harmonic mean of 58. Their density-of-states mass, with all bands and valleys, is 13.0 mₑ. At the edge's own wavevector, the next band of its spin lies 0.20 eV higher. Among the states within 0.1 eV of the edge, that vertical distance falls to about 0.19 eV.", "Holes: 650 mₑ along c, 6600 along b and over 100000 normal to the bc plane, with a harmonic mean of 1800. Their density-of-states mass, with all bands and valleys, is 20.0 mₑ. At the edge's own wavevector, the next band of its spin lies 0.10 eV lower. Among the states within 0.1 eV of the edge, that vertical distance falls to about 0.09 eV.", "The gap of these bands, 1.07 eV, is well under HSE06's, 2.91, so their edges may be other states than the real ones, or have other shapes.", "The magnetic cell is twice as large as the crystal's primitive cell. That folds the bands, so the next band can be the same one, brought from another wavevector.", "The remaining notes are on the crystal's structure and ground state.", "The ground state's moments on plutonium are the spins alone, without the orbital moments that spin–orbit coupling brings. The real moments on plutonium, and their order, may be quite different, or they may vanish.", "The magnetic order is undecided, since the lowest states are too close to rank with confidence."], "on_the_method": {"known_error": "We have no test on magnets or on bands as narrow as its electrons' and holes', whose masses depend strongly on the functional, and whose real carriers often hop as small polarons."}}, "run_times": {"this_property": ["r²SCAN+rVV10 single point with band energies, 6 runs (24 atoms, 48 k-points, spin-polarised): from 77 s (bands at 1 k-point) to 5.9 min (bands at 320 k-points) on 16 vCPUs (Intel Xeon), summing to 19 min.", "BoltzTraP2, band interpolation and Boltzmann transport (24 atoms, 14 bands, 69 irreducible k-points): 5 s on 4 vCPUs (AMD EPYC).", "Together these used 5.0 vCPU-hours."]}}